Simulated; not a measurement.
{"formula": "CaRhAsO6", "space_group": "P-31c", "property": "magnetic moments under pressure", "method": {"name": "r²SCAN, from cells of slightly less and more volume with the shape and atoms relaxed, at 0 K", "program": "dft", "known_error": "In our tests of r²SCAN on three strongly magnetic metals, the net moment's fall with pressure was within 12% of the measured one in two of them, but three times too small in YFe₂, and in 29 crystals whose d ln m/d ln V was 1 or more, another meta-GGA found no magnetic order in half, and typically differed by a factor of two in the rest."}, "notes": ["The remaining notes are on the crystal's structure and ground state.", "Without a U, r²SCAN can turn an insulating oxide or halide with moments into a metal.", "r²SCAN can give a metal moments that are too large, or that the real one lacks, and can choose the wrong order."], "caution": "The crystal's structure or ground state is in some doubt; see the notes after the results.", "structure": {"cell": {"a": 5.003, "c": 10.056}, "sites": [["Ca", "2b", 0, 0, 0], ["Rh", "2c", "1/3", "2/3", 0.25], ["As", "2d", "2/3", "1/3", 0.25], ["O", "12i", 0.0171, 0.3784, 0.6472]], "relaxed_in": "r²SCAN", "starting_structure": "a calculated one from the Alexandria database"}, "values": {"log_moment_slope_with_log_volume": 0.04, "hydrostatic_bulk_modulus_GPa": 110}, "ground_state": {"method": "r²SCAN", "program": "dft", "energy_above_hull_meV_per_atom": 92, "magnetic_order": "ferromagnetic", "kind_of_order_is_decided_in_this_method": false}, "notes_on_the_results": {"notes": ["With 2% less and more volume (steps of 0.02 in ln V), and the shape and atoms relaxed, in the same magnetic order, the pressure changes by +2.30 and −2.09 GPa, which is a bulk modulus of 110 GPa. Each 1% of volume changes a by 0.16% and c by 0.68%.", "The integral of the spin density's size, which is 0.23 μB per atom, changes by −0.07% when squeezed and by +0.07% when stretched, so d ln m/d ln V is 0.04. The net moment doesn't change.", "The remaining notes are on the crystal's structure and ground state.", "The magnetic order is undecided, since the lowest states are too close to rank with confidence.", "The Rh ions lie on a symmetry axis and, by a rough count from the net moment, may have their d level partly filled. Uniform strains that split it led to no clearly lower state, but no run started from a Jahn–Teller distortion that alternates from ion to ion. So r²SCAN could have missed a gap that needs such a distortion, or an order of the orbitals or charges.", "The ground state leaves out spin–orbit coupling, which is strong on Rh, and can change or remove the moments, and with them the order and any gap."]}, "run_times": {"this_property": ["r²SCAN relaxation in a fixed cell, 5 runs (18 atoms, 500 k-points, spin-polarised): from 22 s (1 step) to 46 s (4 steps) on 16 vCPUs (AMD EPYC), summing to 2.4 min."]}}